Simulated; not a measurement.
{"formula": "Sr2Mg2Au", "space_group": "C2/c", "property": "orbital make-up of the electronic states", "method": {"name": "r²SCAN, with Löwdin's projections of the states", "program": "our DFT code", "known_error": "In our tests on 61 crystals, our DFT code and VASP agreed within 0.05 eV on a centre and 1 point on a share nine times in ten, but another choice of orbitals often changes a share by 10 to 60% of itself, and typically moves a centre by 0.1 eV, or by 0.3 for an early metal's d and 0.7 for a metal's p."}, "notes": ["Our DFT code projects the states on free atoms' orbitals, made orthogonal by Löwdin's method, and our own script averages over energy, so counts and shares are approximate.", "A shell's centre is the mean energy of the middle 80% of its filled states, over all its element's atoms, and its marks are the means around their 10% and 90% points. Its count includes its share of the bonds, so a formally empty shell has one too.", "Energies are from the Fermi level, and states are counted down to −12 eV. A shell may have gaps between its marks, so its centre is a mean and needn't be a level. Weight in a distant band can pull a mark far out, and the centre too.", "Densities of states are of both spins, and are converged to about 5%, except beside narrow peaks and in dips. Those at the Fermi level are averaged over about 0.1 eV, so beside a steep edge they take in its tail.", "The empty d shell of Sr is projected on for the shares, and not for the counts.", "The d shell of Sr is wide enough to take in part of the neighbours' states, so its weight at the Fermi level can be too high.", "These states are calculated without spin–orbit coupling, which would split Au 5d."], "caution": "Some of these results are doubtful; see the notes after them.", "values": {"filled_shells": {"Au 5d": {"electrons_per_atom": 9.8, "centre_eV": -4.71, "lower_mark_eV": -5.0, "upper_mark_eV": -4.5}}, "states_at_the_fermi_level_per_eV_per_atom": 0.65, "mean_states_per_eV_per_atom_in_ranges_from_the_fermi_level": {"−1.5 to 0 eV": 0.47, "−0.3 to 0 eV": 0.65, "0 to 0.3 eV": 0.65, "0 to 1.5 eV": 0.72}, "shares_at_the_fermi_level_percent": {"Sr 4d": 55, "Au 5d": 1, "the rest": 43}, "states_at_the_fermi_level_per_eV_per_atom_of_its_element": {"Sr 4d": 0.89, "Au 5d": 0.048}}, "structure": {"cell": {"a": 12.229, "b": 6.924, "c": 7.635, "beta": 107.56}, "sites": [["Sr", "8f", 0.1538, 0.0813, 0.1379], ["Mg", "8f", 0.0961, 0.3997, 0.4648], ["Au", "4e", 0, 0.7172, 0.25]], "relaxed_in": "r²SCAN", "starting_structure": "a calculated one from the Alexandria database"}, "ground_state": {"method": "r²SCAN", "program": "our DFT code", "energy_above_hull_meV_per_atom": 74, "magnetic_order": "none"}, "notes_on_the_results": {"notes": ["Within 1.5 eV of the Fermi level the density of states, per eV and atom and averaged over about 0.1 eV, is highest (0.85) at +1.15 eV. Within 1.5 eV of the Fermi level it is lowest (0.29) at −1.25 eV.", "The rest of the states lies in shells that aren't named, such as most elements' outer s, or in no orbital, as between the atoms. At the Fermi level it is so large that the named shells are a poor description. Most metals' empty p shells aren't projected on, so their neighbours' counts and shares take in part of that weight."]}, "run_times": {"this_property": ["Our DFT code, r²SCAN single point with density of states, 2 runs (10 atoms, 180 k-points, 1,089-point k-mesh for the density of states): 51 to 82 s each on 16 vCPUs (Intel Xeon).", "Of these, the runs added for the analysis of the shells (methods run: r²SCAN) used 14 vCPU-minutes.", "Of these, the runs added for the analysis of the Fermi level (methods run: r²SCAN) used 22 vCPU-minutes.", "A calculation may also rest on runs that weren't added for it."]}}